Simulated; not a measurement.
{"formula": "Ca4NBr5", "space_group": "C2/m", "property": "relaxed structure and formation energy", "method": {"name": "r²SCAN+rVV10", "program": "dft"}, "notes": ["A learned potential took the relaxation's first steps, and DFT finished it. No distortion of lower symmetry was looked for, except any that an order of spins or orbitals brings, so the crystal may be unstable against one.", "The hull is built from a list of measured and predicted phases of these elements, in the same method. Most of those were relaxed by a learned potential and then loosely by DFT, which in a few left the potential's cell as it was.", "A label such as Ca1 counts that element's sites, in the structure's order.", "The formation energy is relative to fcc Ca, N₂ molecules and solid Br₂.", "Our list of phases has no other structure of this formula, so none was compared.", "The gap of a halide in r²SCAN+rVV10 is typically 25 to 35% too narrow, by our tests."], "values": {"formation_energy_eV_per_atom": -2.016, "energy_above_hull_meV_per_atom": 37, "cohesive_energy_eV_per_atom": 4.12, "band_gap_eV": 3.04, "gap_is_direct": false, "least_direct_gap_eV": 3.06, "density_g_per_cm3": 3.63, "volume_Å3_per_atom": 26.27, "magnetic_order": "none", "dimensions_of_bonding": 3, "is_polar": false, "nearest_neighbours_Å": {"Ca–N": 2.44, "Ca–Br": 2.82}, "neighbours": {"Ca1": "1 N at 2.44 Å and 5 Br (2 at 2.82, 2 at 2.89 and 1 at 3.13 Å) [CaNBr₅ octahedron, uneven bonds, angles 80 to 98°]", "Ca2": "2 N at 2.59 Å and 4 Br (1 at 2.85, 1 at 2.90 and 2 at 3.00 Å) [CaN₂Br₄ octahedron, angles 82 to 99°]", "N": "6 Ca (2 at 2.44 and 4 at 2.59 Å)", "Br1": "4 Ca at 3.00 Å", "Br2": "4 Ca (2 at 2.89, 1 at 2.90 and 1 at 3.13 Å)", "Br3": "3 Ca (2 at 2.82 and 1 at 2.85 Å)"}, "shortest_distances_of_other_pairs_Å": {"Ca–Ca": 3.38}, "lowest_mixture_of_other_formulas": [{"formula": "CaBr2", "space_group": "R-3m", "share_of_atoms": 0.6, "formation_energy_eV_per_atom": -2.298, "structure_is_from": "Alexandria"}, {"formula": "Ca2NBr", "space_group": "R-3m", "share_of_atoms": 0.4, "formation_energy_eV_per_atom": -1.684, "structure_is_from": "the Materials Project"}], "energy_above_that_mixture_meV_per_atom": 37}, "structure": {"cell": {"a": 17.414, "b": 3.935, "c": 7.899, "beta": 103.95}, "sites": [["Ca", "4i", 0.1446, 0, 0.0797], ["Ca", "4i", 0.5005, 0, 0.2141], ["N", "2a", 0, 0, 0], ["Br", "2c", 0, 0, 0.5], ["Br", "4i", 0.3299, 0, 0.1686], ["Br", "4i", 0.3321, 0, 0.6571]], "relaxed_in": "r²SCAN+rVV10", "before_relaxation": {"source": "a calculated one from the Alexandria database", "space_group": "C2/m", "cell": {"a": 17.882, "b": 3.997, "c": 8.075, "beta": 103.45}, "sites": [["Ca", "4i", 0.141, 0, 0.0769], ["Ca", "4i", 0.4996, 0, 0.2123], ["N", "2a", 0, 0, 0], ["Br", "2c", 0, 0, 0.5], ["Br", "4i", 0.3316, 0, 0.1633], ["Br", "4i", 0.336, 0, 0.6655]]}}, "notes_on_the_results": {"notes": ["Through its 1 N and 5 Br, Ca1 shares edges with 8 Ca, and corners with 2 Ca (Ca–N/Br–Ca 174 to 180°). Through its 2 N and 4 Br, Ca2 shares edges with 8 Ca, and corners with 5 Ca (Ca–N/Br–Ca 174 to 180°).", "The CaBr₂ in the mixture lies 7 meV per atom below a measured form, which is in space group Pnnm (COD 4031227).", "No moments survive from a start with parallel spins.", "The band gap is indirect, from Γ to the zone-boundary point k = (0.5, 0.5, 0). The least direct gap lies at the zone-boundary point k = (0.5, 0.5, 0). Here k is in the reciprocal axes of the conventional cell."], "on_the_method": {"known_error": "On compounds with a large volume per atom in our tests, it missed measured formation enthalpies by 0.06 eV per atom and volumes by 1.7% on average. Its competing phases and elements may have used any of our builds. Put on one zero, their energies agreed within 0.13 meV per atom in nine of ten, but about one magnetic run in fifty ended in another state."}}, "run_times": {"relaxation_and_ground_state": ["The learned potential PET-MAD, first guess at the structure, which DFT may not use (10 atoms): 9 s on 4 vCPUs (Intel Xeon).", "r²SCAN+rVV10 single point (10 atoms, 36 k-points, spin-polarised): 11 s on 4 vCPUs (Intel Xeon).", "r²SCAN+rVV10 single point (10 atoms, 160 k-points): 10 s on 16 vCPUs (Intel Xeon).", "r²SCAN+rVV10 relaxation (10 atoms, 36 k-points, 6 steps): 9 s on 16 vCPUs (Intel Xeon).", "r²SCAN+rVV10 single point with band energies (10 atoms, 36 k-points, bands at 88 k-points): 8 s on 16 vCPUs (Intel Xeon).", "r²SCAN+rVV10 single point with band energies (10 atoms, 36 k-points, bands at 17 k-points): 17 s on 4 vCPUs (Intel Xeon).", "Together these used 9.7 vCPU-minutes."]}}